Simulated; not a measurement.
{"formula": "MoO3", "space_group": "P6_3", "property": "elastic stiffness", "method": {"name": "r²SCAN, from the stresses under strains of about 1% with the atoms relaxed, at 0 K", "program": "dft", "known_error": "In our tests of r²SCAN on semiconductors and insulators without moments, the bulk modulus was typically 6% from the measured one (167 crystals), and the shear modulus 4%, mostly too high (57)."}, "notes": ["The constants are the independent ones, in Voigt's notation, with x along a and y in the plane of a and b.", "The first three moduli are a polycrystal's, as Hill's means of Reuss's and Voigt's bounds, and they give the sound speeds and the Debye temperature. The hydrostatic bulk modulus is a single crystal's, in the limit of zero pressure. The minimum conductivity is Cahill's estimate of what vibrations alone would carry in the same solid fully disordered, at high temperature, and isn't the crystal's.", "An elastically stable crystal can still have unstable vibrations.", "The remaining notes are on the crystal's structure and ground state.", "The gap in r²SCAN is typically 20 to 30% too narrow, by our tests."], "caution": "The crystal's structure or ground state is in some doubt; see the notes after the results.", "values": {"bulk_modulus_GPa": 78.3, "shear_modulus_GPa": 52.5, "young_modulus_GPa": 129, "poisson_ratio": 0.23, "elastically_stable": true, "elastic_constants_GPa": {"C11": 146, "C12": 39.7, "C13": 34.9, "C33": 198, "C44": 43.7}, "density_g_per_cm3": 4.89, "hydrostatic_bulk_modulus_GPa": 77.7, "bulk_modulus_bounds_GPa": [77.7, 78.8], "shear_modulus_bounds_GPa": [51.5, 53.5], "universal_anisotropy_index": 0.21, "bulk_over_shear_modulus": 1.49, "young_moduli_along_x_y_z_GPa": [132, 132, 184], "linear_compressibilities_along_x_y_z_per_TPa": [4.74, 4.74, 3.39], "longitudinal_sound_speed_km_per_s": 5.5, "transverse_sound_speed_km_per_s": 3.28, "mean_sound_speed_km_per_s": 3.63, "debye_temperature_K": 469, "minimum_lattice_thermal_conductivity_W_per_m_K": 1.3}, "measured": ["Measured on MoO3 (Pnma): Debye temperature 340 K (calorimetric, specific heat).", "Measured on MoO3 (orthorhombic, Pnma): density 4.71 g/cm³."], "structure": {"cell": {"a": 4.937, "c": 4.629}, "sites": [["Mo", "2b", "1/3", "2/3", 0], ["O", "6c", 0.0007, 0.3733, 0.8224]], "relaxed_in": "r²SCAN", "starting_structure": "a calculated one from the Alexandria database"}, "ground_state": {"method": "r²SCAN", "program": "dft", "energy_above_hull_meV_per_atom": 52, "magnetic_order": "none"}, "notes_on_the_results": {"notes": ["The remaining notes are on the crystal's structure and ground state.", "The crystal lies 52 meV per atom above another structure of this formula, one from the Materials Project in space group P2_1/c.", "Another structure of this formula, a measured one (COD 9014987) in space group Pnma, lies 24 meV per atom below the crystal."]}, "run_times": {"this_property": ["r²SCAN relaxation in a fixed cell for the elastic constants, 3 runs (8 atoms, 252 k-points): from 9 s (1 step) to 13 s (5 steps) on 4 vCPUs (AMD EPYC), summing to 34 s.", "r²SCAN relaxation in a fixed cell for the elastic constants, 2 runs (8 atoms, 252 k-points, 6 steps): 18 to 19 s each on 16 vCPUs (AMD EPYC).", "Together these used 12 vCPU-minutes."]}}